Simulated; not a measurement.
{"film": "amorphous SiO₂ of ordinary density, built by bond switching", "guest": "Y", "charge": "+1", "method": "Plane-wave PAW DFT in our DFT code, at Γ, in fixed periodic cells with one added atom of the guest. Many starts were proposed by a learned potential, and r²SCAN found every structure here, with a cutoff of 330 eV, coarse grids and a held total spin. Energies are single points at those structures, with a free spin and the program's search for lower electronic states, in r²SCAN, r²SCAN+rVV10 and PBEsol at 570 eV, and in HSE06 and DD-PBE0 at 510 eV. (The cutoffs are smooth, and the program's warnings quote their upper ends, 10% higher.) Another method may prefer another site, spin or path than r²SCAN's. DD-PBE0 is PBE0 with 1/ε∞ of exact exchange, here 0.47. A full shell with a wide gap was tested for a magnetic state only in r²SCAN. There is no spin–orbit coupling, and no thermal or zero-point term. A cell's highest filled and lowest empty Kohn–Sham levels are given where they lie at the guest, shifted for its images, which can put them outside the gap.", "cells": "The film is modelled by 5 periodic cells, with no surface, which were chosen from 12 for a low energy and a wide gap. Each was built from chosen groups, with no dangling bond, by Wooten, Winer and Weaire's bond switching on our own rough springs, at a chosen 2.2 g/cm³, so its chemistry is assumed, and a deposited film has more defects. The learned potential PET-MAD-S 1.6 then relaxed each, with or without a brief anneal, and kept whichever of 50 or more local disturbances lowered it, and r²SCAN+rVV10 relaxed it to zero stress. This record uses 2 of them.", "check_against_measurements": "This film and charge haven't been checked. In the method's main check, which it missed, singly charged ions' barriers in SiO₂ and As₂Se₃ were about a quarter too low. Six looser comparisons were from 56% too low to 31% too high, and four disputed or doubtful measurements were missed by factors of 2 to 9.", "known_errors": "Cells' barriers scatter by a median 21% of their mean. A missed chain leaves a barrier too high, and a missed site too low. Searched twice as hard from another seed, 11 barriers under 2.8 eV moved by a mean of 7% (37% at worst). Higher ones are usually too high: 11 moved by a mean of 12% (39% at worst), mostly downwards. The RPA, at r²SCAN's structures, differed from 113 full shells' barriers by a mean of 4%, and VASP's r²SCAN from 14 barriers by 1%. In cells four times as large, 9 barriers at charge +1 moved by a mean of 1.4%, and 3 other saddles weren't found again. Real films have rarer and deeper traps, and other defects, than a few small cells do.", "film_alone": {"atoms_in_a_cell": {"Si": 36, "O": 72}, "density_g_per_cm3": 2.27, "r²SCAN_permittivity_at_Γ_as_a_median_of_three_cells": {"static": 3.81, "optical": 2.13}, "gap_at_Γ_eV": {"r²SCAN": 6.45, "r²SCAN+rVV10": 6.32, "PBEsol": 5.72, "HSE06": 7.55, "DD-PBE0": 10.63}}, "definitions": "A cell's barrier is the highest top on the lowest chain of hops found that takes the guest from its lowest site to a site at least 10 Å away, and counts from the lowest site. The search, in r²SCAN, pulled the guest from the low sites in many directions, ran elastic bands between some of them, converged the saddles that mattered, and relaxed to both sides of each. The other methods were run only at the first site and r²SCAN's one or two highest tops, so they can miss their own highest. It's that atom's own barrier, with no field and no other defect. The charge is the whole cell's, and the barrier has no correction for its images. The film's strain energy is that of its atoms as they stand, with the guest taken away, over the untouched film. Its lasting change compares the last site with the first, each emptied and relaxed. Two of the film's atoms count as bonded up to 0.33 Å over their covalent radii's sum, unless both are Si, Ge, B or P and they share two or more N, O or C neighbours. A bond is listed as broken or made only if their distance also changes by over 0.5 Å, and a metal's contacts with metals, Si or Ge aren't listed.", "this_charge's_mean_energy_over_the_stablest_at_mid-gap_eV": {"r²SCAN": 0.0, "HSE06": 0.0}, "mean_barrier_eV": {"r²SCAN": 3.85, "r²SCAN+rVV10": 3.89, "PBEsol": 3.69, "HSE06": 3.83, "DD-PBE0": 4.02}, "methods_spread_percent_of_r²SCAN's": 9, "methods_agree_on_the_cells'_order": true, "rates": {"about": "log₁₀ of the rate a second of such a move, from each method's mean barrier, with an assumed prefactor of 10¹³ a second, no field, and the film and the charge unchanged. An error of 0.2 eV is 1.5 powers of ten at 400 °C.", "100 °C": {"r²SCAN": -39.0, "r²SCAN+rVV10": -39.5, "PBEsol": -36.8, "HSE06": -38.7, "DD-PBE0": -41.3, "r²SCAN's_slowest_and_fastest_cells": [-39.9, -38.0]}, "400 °C": {"r²SCAN": -15.8, "r²SCAN+rVV10": -16.1, "PBEsol": -14.6, "HSE06": -15.7, "DD-PBE0": -17.1, "r²SCAN's_slowest_and_fastest_cells": [-16.3, -15.3]}}, "by_cell": {"cell 1": {"search": "11 paths that a learned potential proposed, 360 pulls (80 of them drawing together atoms of the film that had lost a bond) and 18 bands met 260 sites and 43 converged saddles, in 17,665 force calls, of which the last 7,698 gained little or nothing.", "barrier_eV": {"r²SCAN": 3.92, "r²SCAN+rVV10": 3.97, "PBEsol": 3.75, "HSE06": 3.9, "DD-PBE0": 4.17, "r²SCAN in VASP 6.6.1": 3.94}, "r²SCAN": {"lowest_site": {"film's_bonds_changed": {"broken": {"Si–O": 1}}, "neighbours_Å": "O 2.02, O 2.25, O 2.26, O 2.44, O 2.48, O 2.53", "guest's_Bader_charge_e": 2.29, "cell's_moment_μB": 0, "highest_filled_level": {"over_the_film's_valence_edge_eV": 1.83, "share_on_the_guest": 0.01}, "lowest_empty_level": {"over_the_film's_valence_edge_eV": 5.13, "share_on_the_guest": 0.58}, "film's_strain_energy_eV": 8.68, "atoms_within_3.6_Å_of_the_guest_xyz": "O 1.06 0.90 1.47; O 0.69 -2.09 -0.46; O 1.97 -0.08 -1.09; O 0.32 1.71 -1.72; O -1.69 0.10 1.81; O -2.49 0.05 -0.47; Si 1.91 1.25 -2.00; Si -2.90 -0.64 0.99; Si 2.36 -1.85 -1.29; Si 1.08 0.83 3.06; O -0.43 -2.37 2.39; Si -0.29 -3.35 -0.79; O -1.53 -2.68 -1.61"}, "highest_top": {"distance_from_the_lowest_site_Å": 8.3, "film's_bonds_changed_since_then": {"broken": {"Si–O": 2}, "made": {"Si–Si": 1, "Si–O": 1}}, "neighbours_Å": "O 1.98, O 2.35, O 2.38, O 2.40, O 3.02", "guest's_Bader_charge_e": 2.31, "cell's_moment_μB": 0, "lowest_empty_level": {"over_the_film's_valence_edge_eV": 3.91, "share_on_the_guest": 0.69}, "film's_strain_energy_eV": 11.14, "atoms_within_3.6_Å_of_the_guest_xyz": "O -0.08 1.97 -0.24; O -1.51 1.02 1.49; O -1.38 -1.84 -0.62; O 1.17 -2.02 -0.58; Si -1.37 2.49 0.57; O -1.24 -2.10 1.78; Si -0.16 -2.85 -1.21; O 3.19 -0.48 -0.64; Si -2.43 -2.27 0.65; O -1.31 1.89 -2.50"}, "hops": [{"top_eV": 2.88, "top_is": "the highest point of a pull or a band, as no saddle converged", "neighbours_at_the_top_Å": "O 2.19, O 2.21, O 2.27, O 2.31, O 2.44, O 2.48", "next_site_eV": 0.81, "neighbours_there_Å": "O 2.02, O 2.38, O 2.43, O 2.48, O 2.48, O 2.50, Si 2.68", "guest_moves_Å": 0.3, "film's_largest_move_Å": 1.6}, {"top_eV": 2.92, "top_is": "the highest point of a pull or a band, as no saddle converged", "neighbours_at_the_top_Å": "O 2.02, O 2.22, O 2.37, O 2.39, O 2.43, O 2.66", "next_site_eV": 1.29, "neighbours_there_Å": "O 2.04, O 2.35, O 2.45, O 2.54, Si 2.64, O 2.74, O 2.92, O 2.93, O 3.01", "guest_moves_Å": 3.2, "film's_largest_move_Å": 0.4, "lesser_sites_passed": 1}, {"top_eV": 2.42, "top_is": "the highest point of a pull or a band, as no saddle converged", "neighbours_at_the_top_Å": "O 2.15, O 2.21, O 2.22, O 2.37, O 2.38, O 2.47, O 3.05, O 3.11", "next_site_eV": 1.19, "neighbours_there_Å": "O 2.06, O 2.19, O 2.26, O 2.42, O 2.52, O 2.53", "guest_moves_Å": 1.3, "film's_largest_move_Å": 2.0, "lesser_sites_passed": 1}, {"top_eV": 2.69, "neighbours_at_the_top_Å": "O 1.89, O 2.20, O 2.24, O 2.83", "next_site_eV": 1.23, "neighbours_there_Å": "O 2.00, O 2.02, O 2.57, O 2.61", "guest_moves_Å": 5.5, "film's_largest_move_Å": 1.9, "lesser_sites_passed": 5}, {"top_eV": 3.92, "neighbours_at_the_top_Å": "O 1.98, O 2.35, O 2.38, O 2.40, O 3.02", "next_site_eV": 0.77, "neighbours_there_Å": "O 2.01, O 2.01, O 2.50, O 2.56, O 2.82, O 3.01, O 3.03", "guest_moves_Å": 3.2, "film's_largest_move_Å": 2.0}, {"top_eV": 2.84, "neighbours_at_the_top_Å": "O 1.88, O 2.38, O 2.46, O 2.74", "next_site_eV": 2.59, "neighbours_there_Å": "O 1.88, O 2.43, O 2.57, O 2.72, O 2.82", "guest_moves_Å": 1.9, "film's_largest_move_Å": 1.7, "lesser_sites_passed": 1}], "film's_bonds_changed_at_the_end": {"broken": {"Si–O": 3}, "made": {"Si–O": 3, "Si–Si": 1}}, "lasting_change_in_the_film_eV": 7.62}}, "cell 2": {"search": "5 paths that a learned potential proposed, 400 pulls (67 of them drawing together atoms of the film that had lost a bond) and 19 bands met 186 sites and 41 converged saddles, in 16,596 force calls, of which the last 7,347 gained little or nothing.", "barrier_eV": {"r²SCAN": 3.78, "r²SCAN+rVV10": 3.81, "PBEsol": 3.64, "HSE06": 3.76, "DD-PBE0": 3.87}, "r²SCAN": {"lowest_site": {"film's_bonds_changed": {"broken": {"Si–O": 2}, "made": {"Si–Si": 1}}, "neighbours_Å": "O 2.00, O 2.04, O 2.48, O 2.57, O 2.65, O 2.68, O 3.03", "cell's_moment_μB": 0, "film's_strain_energy_eV": 9.07, "atoms_within_3.6_Å_of_the_guest_xyz": "O 1.27 -1.31 0.82; O -0.17 -0.85 -1.85; O -0.70 2.26 0.73; O 2.43 0.74 -0.35; O 0.62 2.18 -1.37; O -1.96 -1.72 0.61; O -1.12 0.76 2.72; Si -0.61 3.07 -0.72; Si 2.34 -2.33 0.23; Si 2.25 2.19 -1.08; Si -1.24 -1.54 -2.83; Si -1.58 2.22 2.13"}, "highest_top": {"distance_from_the_lowest_site_Å": 7.0, "film's_bonds_changed_since_then": {"broken": {"Si–Si": 1}, "made": {"Si–O": 2}}, "neighbours_Å": "O 2.35, O 2.39, Si 2.55, O 2.64, O 2.66", "guest's_Bader_charge_e": 1.75, "cell's_moment_μB": 0.0, "guest's_Hirshfeld_moment_μB": 0.01, "highest_filled_level": {"over_the_film's_valence_edge_eV": 2.59, "share_on_the_guest": 0.39}, "lowest_empty_level": {"over_the_film's_valence_edge_eV": 4.35, "share_on_the_guest": 0.64}, "film's_strain_energy_eV": 2.87, "atoms_within_3.6_Å_of_the_guest_xyz": "O -0.61 0.57 2.20; O -0.61 2.27 0.43; Si -2.34 -0.96 -0.37; O -1.93 0.13 -1.80; O -1.70 -1.53 1.36; Si -0.46 2.20 2.09; Si -1.84 -0.54 2.61"}, "hops": [{"top_eV": 3.4, "neighbours_at_the_top_Å": "O 2.02, O 2.23, O 2.33, O 2.43, O 2.54, O 2.78, O 3.04", "next_site_eV": 2.38, "neighbours_there_Å": "O 1.99, O 2.21, O 2.40, O 2.58", "guest_moves_Å": 4.4, "film's_largest_move_Å": 1.5, "lesser_sites_passed": 2}, {"top_eV": 3.61, "neighbours_at_the_top_Å": "O 2.14, O 2.41, O 2.55, Si 2.60, O 2.87", "next_site_eV": 1.82, "neighbours_there_Å": "O 2.00, O 2.30, O 2.58, O 2.97", "guest_moves_Å": 1.4, "film's_largest_move_Å": 1.4}, {"top_eV": 3.52, "top_is": "a site with next to no barrier beside it", "neighbours_at_the_top_Å": "O 1.83, O 2.50, O 2.53, O 2.57, O 2.82", "next_site_eV": 1.67, "neighbours_there_Å": "O 1.98, O 2.22, O 2.47, O 2.60", "guest_moves_Å": 2.5, "film's_largest_move_Å": 2.6, "lesser_sites_passed": 5}, {"top_eV": 3.78, "neighbours_at_the_top_Å": "O 2.35, O 2.39, Si 2.55, O 2.64, O 2.66", "next_site_eV": 1.91, "neighbours_there_Å": "O 1.98, O 2.38, O 2.73, Si 2.92, O 3.04", "guest_moves_Å": 3.5, "film's_largest_move_Å": 0.9, "lesser_sites_passed": 2}, {"top_eV": 3.41, "neighbours_at_the_top_Å": "O 2.40, O 2.43, O 2.44, O 2.66", "next_site_eV": 2.64, "neighbours_there_Å": "O 2.06, O 2.34, O 2.52, Si 2.74, O 2.96, O 3.07", "guest_moves_Å": 0.9, "film's_largest_move_Å": 1.5}, {"top_eV": 3.29, "neighbours_at_the_top_Å": "O 2.35, O 2.45, O 2.46, O 2.74, O 3.00", "next_site_eV": 0.19, "neighbours_there_Å": "O 2.01, O 2.57, O 2.65, O 2.66, O 2.66, O 2.73, Si 2.84", "guest_moves_Å": 2.0, "film's_largest_move_Å": 1.1}], "film's_bonds_changed_at_the_end": {"broken": {"Si–Si": 1, "Si–O": 1}, "made": {"Si–O": 2}}, "lasting_change_in_the_film_eV": 0.0}}}, "doubts": ["Some of these results are doubtful; see the notes after them."], "notes_on_the_results": {"doubts": ["In cell 1 the guest leaves the film damaged, so a lower way probably exists, which may be a collective one."]}, "run_times": ["further relaxations at one charge, in r²SCAN at the searches' cutoff, in our DFT code, 2 runs (109 atoms): 56 to 79 s each on one H100.", "a stretch of the search for hops, in r²SCAN at the searches' cutoff, in our DFT code, 4 runs (109 atoms): 461 to 1,399 s each on one H100.", "searches for saddles and their ends with a learned potential, and not DFT, 4 runs (109 atoms): 335 to 698 s each on one shared H100.", "saddles from proposed paths, in r²SCAN at the searches' cutoff, in our DFT code, 2 runs (109 atoms): 108 to 240 s each on one H100.", "bands that could complete a lower chain, in r²SCAN at the searches' cutoff, in our DFT code, 2 runs (109 atoms): 42 s each on one H100.", "single points in r²SCAN, with the search for lower states, in our DFT code, 7 runs (108 to 109 atoms): 86 to 934 s each on 8 vCPUs (AMD EPYC 9755).", "single points in r²SCAN, then r²SCAN+rVV10, then PBEsol, with the search for lower states, in our DFT code, 5 runs (109 atoms): 176 to 620 s each on 8 vCPUs (AMD EPYC 9755).", "single points in HSE06, then DD-PBE0, with the search for lower states, in our DFT code, 5 runs (109 atoms): 27 to 51 s each on one H100.", "relaxations of the film with the guest taken out, in r²SCAN at the searches' cutoff, in our DFT code, 2 runs (108 atoms): 295 to 388 s each on 4 vCPUs (AMD EPYC 9755)."]}